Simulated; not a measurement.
{"formula": "CdCN3H6I3", "space_group": "Cc", "property": "dielectric response", "method": {"name": "r²SCAN perturbation theory for the field, and r²SCAN+rVV10 finite displacements for the vibrations, at 0 K", "program": "dft"}, "notes": ["Harmonic stretches of bonds to H lie several per cent above the real ones.", "Any group that turns in the real crystal, and would add to the static permittivity, is held here in one orientation.", "The indices and the reflectance, at normal incidence, hold well below the gap and above the vibrations, and the polarisability is by Clausius and Mossotti's relation. A single permittivity is a mean over directions, and the single index and the reflectance follow from the mean electronic permittivity. The principal indices are listed lowest first, and the birefringence is their spread.", "Tensors have x along a and y in the plane of a and b, and a Born tensor is that of the atom at its site's listed position, with a row for each direction of the field. An element's sites are numbered in the structure's order.", "The listed frequencies are harmonic, at Γ and transverse, with each degenerate set given once. Stability away from Γ wasn't calculated.", "The static permittivity is for a cell that keeps its shape, so it leaves out any part from a piezoelectric strain.", "The values leave out spin–orbit coupling.", "The remaining notes are on the crystal's structure and ground state.", "The gap in r²SCAN+rVV10 is typically 20 to 30% too narrow, by our tests.", "With spin–orbit coupling a gap in r²SCAN+rVV10 is usually too narrow, so it needn't be nearer the real one than the gap without."], "caution": "Some of these results are doubtful; see the notes after them.", "structure": {"cell": {"a": 8.247, "b": 16.188, "c": 8.092, "beta": 106.2}, "sites": [["Cd", "4a", 0, 0.0463, 0], ["C", "4a", 0.0376, 0.3182, 0.5825], ["N", "4a", 0.0177, 0.355, 0.431], ["N", "4a", 0.0175, 0.3611, 0.7153], ["N", "4a", 0.082, 0.2391, 0.6022], ["H", "4a", 0.0162, 0.331, 0.8244], ["H", "4a", 0.0224, 0.3215, 0.327], ["H", "4a", 0.0939, 0.2109, 0.7161], ["H", "4a", 0.11, 0.2065, 0.5075], ["H", "4a", 0.4624, 0.0825, 0.1946], ["H", "4a", 0.4701, 0.0871, 0.9118], ["I", "4a", 0.0559, 0.2121, 0.0782], ["I", "4a", 0.2828, 0.0477, 0.5056], ["I", "4a", 0.295, 0.4504, 0.1498]], "relaxed_in": "r²SCAN+rVV10", "starting_structure": "a calculated one from the Materials Project"}, "values": {"static_permittivity": 6.35, "electronic_permittivity": 3.37, "ionic_permittivity": 2.98, "refractive_index": 1.84, "principal_refractive_indices": [1.785, 1.848, 1.877], "birefringence": 0.092, "reflectance_below_the_gap": 0.087, "electronic_polarisability_Å3_per_formula_unit": 27.4, "static_permittivity_tensor": [[6.02, 0, 0.05], [0, 5.3, 0], [0.05, 0, 7.73]], "electronic_permittivity_tensor": [[3.2, 0, -0.06], [0, 3.52, 0], [-0.06, 0, 3.4]], "born_charges_e": [{"site": "Cd", "mean": 2.03, "tensor": [[1.83, -0.04, -0.12], [0.08, 2.11, 0.06], [-0.11, -0.18, 2.15]]}, {"site": "C", "mean": 1.83, "tensor": [[0.71, -0.46, -0.63], [-0.5, 2.42, -0.2], [-0.52, -0.16, 2.37]]}, {"site": "N1", "mean": -1.22, "tensor": [[-0.86, 0.01, 0.24], [-0.02, -1.09, 0.36], [0.28, 0.33, -1.7]]}, {"site": "N2", "mean": -1.24, "tensor": [[-0.86, 0.29, 0.34], [0.2, -1.27, -0.33], [0.14, -0.32, -1.58]]}, {"site": "N3", "mean": -1.1, "tensor": [[-0.72, 0.29, 0.03], [0.28, -1.87, 0.1], [0.06, 0.14, -0.71]]}, {"site": "H1", "mean": 0.53, "tensor": [[0.37, 0.08, -0.02], [0.1, 0.52, -0.3], [0.05, -0.2, 0.7]]}, {"site": "H2", "mean": 0.54, "tensor": [[0.46, -0.05, -0.12], [-0.08, 0.5, 0.36], [-0.19, 0.3, 0.66]]}, {"site": "H3", "mean": 0.42, "tensor": [[0.38, 0.09, -0.07], [0.12, 0.33, -0.16], [-0.09, -0.08, 0.55]]}, {"site": "H4", "mean": 0.47, "tensor": [[0.43, -0.11, -0.03], [-0.13, 0.6, 0.23], [-0.03, 0.09, 0.37]]}, {"site": "H5", "mean": 0.51, "tensor": [[0.56, 0.2, 0.11], [0.12, 0.65, 0.06], [0.16, 0.09, 0.33]]}, {"site": "H6", "mean": 0.49, "tensor": [[0.59, 0.19, 0.08], [0.1, 0.57, 0.06], [0.04, 0.05, 0.32]]}, {"site": "I1", "mean": -1.08, "tensor": [[-0.54, 0.03, 0.11], [-0.04, -1.65, -0.16], [0.12, -0.2, -1.05]]}, {"site": "I2", "mean": -1.09, "tensor": [[-1.33, -0.25, -0.01], [-0.17, -1.07, 0.05], [-0.02, 0.02, -0.87]]}, {"site": "I3", "mean": -1.1, "tensor": [[-1.02, -0.37, 0.08], [-0.27, -0.73, 0.24], [0.09, 0.28, -1.53]]}], "infrared_active_frequencies_cm-1": [19, 26, 27, 33, 35, 38, 40, 41, 45, 45, 50, 51, 51, 57, 66, 67, 73, 86, 87, 102, 105, 105, 107, 114, 118, 120, 122, 123, 131, 145, 148, 159, 160, 287, 299, 311, 315, 384, 391, 461, 480, 504, 504, 517, 518, 615, 622, 627, 627, 716, 716, 1026, 1027, 1041, 1044, 1119, 1122, 1139, 1141, 1562, 1562, 1567, 1569, 1648, 1650, 1666, 1671, 1678, 1682, 3454, 3454, 3479, 3479, 3523, 3526, 3572, 3573, 3596, 3597, 3638, 3638], "permittivity_that_each_adds": [0.06, 0.43, 0.01, 0.06, 0.0, 0.12, 0.02, 0.01, 0.03, 0.01, 0.0, 0.34, 0.02, 0.02, 0.01, 0.11, 0.0, 0.05, 0.01, 0.02, 0.14, 0.16, 0.04, 0.16, 0.04, 0.02, 0.14, 0.0, 0.0, 0.0, 0.14, 0.17, 0.0, 0.13, 0.0, 0.0, 0.16, 0.04, 0.01, 0.03, 0.18, 0.0, 0.0, 0.0, 0.0, 0.0, 0.0, 0.0, 0.0, 0.0, 0.0, 0.0, 0.0, 0.0, 0.0, 0.0, 0.0, 0.0, 0.0, 0.0, 0.0, 0.0, 0.0, 0.0, 0.0, 0.01, 0.0, 0.01, 0.02, 0.0, 0.0, 0.0, 0.0, 0.0, 0.0, 0.0, 0.0, 0.0, 0.0, 0.0, 0.0], "other_optical_frequencies_cm-1": [], "highest_polar_longitudinal_frequency_cm-1": 3642}, "ground_state": {"method": "r²SCAN+rVV10", "program": "dft", "energy_above_hull_meV_per_atom": 14, "magnetic_order": "none"}, "notes_on_the_results": {"notes": ["Of the 2.98 that the ions add to the mean permittivity, 0.43 comes from the vibration at 26 cm⁻¹ (kinetic energy 68% I and 26% Cd) and 0.34 from that at 51 cm⁻¹ (54% N, 24% I and 12% H). The polar vibrations' mean frequency, weighted by what each adds and taken over inverse squares, is 52 cm⁻¹. That leaves out those under 26 cm⁻¹, which together add only 0.06.", "The lowest optical vibration's kinetic energy is 70% I and 20% N, and the highest one's 90% H.", "The lowest frequency is too near zero to tell whether the crystal would distort, since for such a vibration a real one under 20 cm⁻¹ can't be told from an imaginary one."], "on_the_method": {"known_error": "In our tests against measurements, in r²SCAN, electronic permittivities of main-group and closed-shell compounds were typically 4% too high (65 crystals), and static ones under 20 were 4% off (85, mostly measured at room temperature), but no tested crystal was molecular or hydrogen-bonded."}}, "run_times": {"this_property": ["r²SCAN+rVV10 finite-difference Γ-point phonons with their ground state (28 atoms, 3×3×3 k-mesh): 6.9 min on 16 vCPUs (AMD EPYC).", "r²SCAN DFPT permittivity and Born charges with their ground state (28 atoms, 3×3×3 k-mesh, further k-points of its own for the field's response): 43 s on 16 vCPUs (AMD EPYC).", "Together these used 2.0 vCPU-hours."]}}